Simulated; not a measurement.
{"property": "capture of carriers at a defect's level", "host": "rock-salt MgO", "formula": "MgO", "space_group": "Fm-3m", "defect": "Pb on a site of Mg", "symbol": "Pb_Mg", "level": "(+1/0)", "series": ["Capture at the levels of Pb_Mg in rock-salt MgO", "Capture at the (+1/0) level of Pb_Mg in rock-salt MgO, alone and with a neighbouring defect", "Capture at the (+1/0) level of defects on a site of Mg in rock-salt MgO", "Capture at the (+1/0) level of Pb on a cation's site, in several hosts"], "method": "Every value is calculated by DFT, and not measured, in our plane-wave PAW DFT code. Each is under its method's name: the screened hybrid HSE06; DD-r²SCAN, which is r²SCAN with a share of 1/ε∞ = 0.333 of unscreened exact exchange; the middle-range hybrid HISS; or plain r²SCAN, whose gap is too narrow. The cell has 160 sites, on r²SCAN's lattice, with one mean-value k-point and smooth cutoffs centred on 510 eV (HSE06 and HISS) and 540 eV (DD-r²SCAN and r²SCAN). Each charge's start came from a search of many sites, shapes and spins in r²SCAN and HSE06. HSE06 relaxed those starts. To find two states that a downhill path joins, one charge's structure is then given the other charge and relaxed. Each method relaxed both states at those spins, and followed each along the line through the minima, with closed shells kept unpolarised. Lower electronic states were searched for at both minima's structures, and not at the other points. The points take a looser SCF tolerance than the default, which moved a test's energy by under 0.2 meV. Where the carrier leaves its orbital on the defect, the difference of the two curves is extended as a straight line. Levels have Kumagai and Oba's correction (Phys. Rev. B 89, 195205), and count from that method's own band edges. The ions beyond the cell are added, as a second vibration that a point charge displaces, to the relaxation energies, Huang–Rhys factors, light, barriers and cross-sections. Cross-sections follow Alkauskas, Yan and Van de Walle (Phys. Rev. B 90, 075202), on each method's anharmonic curves. All take HSE06's electron–phonon coupling with the bands within 26 meV of the edge, uncorrected for the cell's charge, and a point charge's Sommerfeld factor at HSE06's harmonic mean mass. That analysis is by our own code. There is no spin–orbit coupling, dispersion term, vibrational entropy or narrowing of the gap by vibrations.", "lab_check": {"result": "This kind missed most of the marks that were set before it was compared with measurements. Only its levels passed. The figures are HSE06's, mostly for Si, Ge and GaN, and no gate oxide or silicon nitride was checked.", "levels": "Passed in HSE06 and DD-r²SCAN, and missed in the other two. 55 of 57 were found, and missed by 0.13 eV on average (10% of the gap), and by up to 0.67. DD-r²SCAN's missed by 0.13, HISS's by 0.18 and r²SCAN's by 0.28. Differences within a host missed by 0.14 eV, which is 90% of their mean size, though those over 0.2 eV had the right sign in 93% of pairs. The only three in oxides (Ga₂O₃ and ZnO) were all about 0.4 eV too shallow (34 to 71% of their depth). HSE06's gaps of GaN and AlN are 8% too narrow, and the other hybrids' 5 to 16% too wide. Oxides' gaps may be further off.", "relaxation_energies": "Missed. 20 were too large by 0.17 eV on average (53% of the measured mean), as an offset and not a factor, and the other hybrids' were larger still. In GaN about 0.07 eV of that comes from how the measured ones are defined. Changes within a host were good to 28%, and those over 0.1 eV had the right sign in 96% of pairs. Ten phonon energies were 37% too low, largely as they leave out the ions beyond the cell.", "light": "Missed. All 16 energies were too low, by 0.45 eV on average (17%; DD-r²SCAN's missed by 12% and HISS's by 11%) and by up to 1.3 in ZnO, though changes over 0.2 eV within a host all had the right sign. Ten widths in GaN were within 11% on average, but their order was unreliable.", "cross_sections": "Missed badly. 30 of 44 got a value. The 16 that release under three times their relaxation energy were off by a median factor of 10, and by up to 10⁵. The other 14 were off by a median factor of about 6,000, and by up to 10¹⁰ or more, nearly all too low, as were all 7 at attractive centres.", "barriers": "Missed. The cross-sections' own had a value for only 11, which missed by 0.02 eV on average, or as much as their size. Of the 16 classical barriers on the curves, 8 were under 0.1 eV, and the rest were 0.12 to 2.3 eV. So a high barrier or a small cross-section here doesn't show that the real capture is slow."}, "known_error": "A random sample, of 69 levels of 25 defects, was repeated in HSE06 in a cell about twice as large, at one k-point. In gaps over 2 eV the levels moved by 0.3% of the gap on average, the relaxation energies by 1.5% of their mean and the barriers by 5% of theirs. In narrower gaps those were 1.3%, 7% and 27%, the last mostly in a few cases. Cross-sections typically moved under twofold, but at worst by over 10⁵ (in Ge). By the later, fuller set of those repeats, about one in nine distances between the minima, and one in seven Huang–Rhys factors, moved by 10% or more. Searching 26 crossings in all coordinates changed their barriers by about 20% of their mean, and lowered 5 by over 0.1 eV. In a small cell, VASP's HSE06 repeated 172 sums of the two relaxation energies to 0.3% of their mean in the wider gaps, and to 0.5% in the narrower. In one more it ended in another electronic state, and was 55% higher. A barrier that rests on an extended curve is rough. Searching 47 defects again, with three times the random moves, found a state that was over 0.1 eV lower at 5 of their 154 stable charges (3%), all in oxides.", "definitions": "Q is the mass-weighted distance along the straight line from the higher charge's minimum (x = 0) to the lower's (x = 1). A charge's relaxation energy is its energy at the other's structure above its own minimum. Its phonon energy is from the cell's curvature along Q about that minimum, and its Huang–Rhys factor counts the phonons in its relaxation. A barrier on the curves is the least classical energy at which the two states meet, with the carrier at its band's edge. Tunnelling or a crossing off the line can make a real activation energy far lower, and a repulsive centre's field adds to it. Marcus's is (released − λ)²/4λ, for the mean relaxation energy λ, where the two are within twofold. A capture is inverted if it releases more than the final charge's relaxation energy. Light's energies are vertical ones, between the level and that band's edge. They're given where they lie in the gap and both charges keep the carrier on the defect, and don't show that it glows. A width is at half height, for a Gaussian. It takes one vibration along the line for all those in the cell, and so is narrower than they would give wherever soft and stiff ones both take part. A cross-section is for direct capture by many phonons alone, into one final structure, and is the coefficient over √(3kT/m), with the density-of-states mass. It leaves out capture through excited or hydrogen-like states, other vibrations, Auger capture and light, so a real one can be far larger. The carrier is taken to be in its band, though many oxides trap holes by themselves. A host's atom between the sites, with an empty site beside it, has sometimes just swung aside by about 1 Å, with its bonds whole. A small v is a vacancy.", "band_gap_eV": {"HSE06": 6.54, "DD-r²SCAN": 8.62, "HISS": 7.81, "r²SCAN": 5.69}, "level_above_valence_band_eV": {"HSE06": 3.1, "DD-r²SCAN": 4.21, "HISS": 3.72, "r²SCAN": 2.36}, "distance_between_the_minima_u½Å": {"HSE06": 1.04, "DD-r²SCAN": 1.08, "HISS": 1.09, "r²SCAN": 1.0}, "longest_move_of_an_atom_Å": {"HSE06": 0.09, "DD-r²SCAN": 0.09, "HISS": 0.1, "r²SCAN": 0.09}, "part_of_each_relaxation_energy_from_ions_beyond_the_cell_eV": 0.42, "states": [{"charge": 1, "net_spin_μB": 1, "structure_in_HSE06": "One Pb lies on a 6-fold site of Mg, with 6 O at 2.24 Å.", "relaxation_energy_eV": {"HSE06": 1.15, "DD-r²SCAN": 1.24, "HISS": 1.26, "r²SCAN": 1.09}, "phonon_energy_meV": {"HSE06": 76, "DD-r²SCAN": 78, "HISS": 78, "r²SCAN": 76}, "Huang_Rhys_factor": {"HSE06": 14.0, "DD-r²SCAN": 15.0, "HISS": 15.0, "r²SCAN": 14.0}}, {"charge": 0, "net_spin_μB": 0, "structure_in_HSE06": "One Pb lies on a 6-fold site of Mg, with 6 O at 2.33 Å.", "relaxation_energy_eV": {"HSE06": 1.23, "DD-r²SCAN": 1.33, "HISS": 1.36, "r²SCAN": 1.16}, "phonon_energy_meV": {"HSE06": 79, "DD-r²SCAN": 80, "HISS": 81, "r²SCAN": 79}, "Huang_Rhys_factor": {"HSE06": 15.0, "DD-r²SCAN": 16.0, "HISS": 16.0, "r²SCAN": 14.0}}], "electron_capture": {"reaction": "Pb_Mg(+1) + e⁻ → Pb_Mg(0)", "centre": "attractive", "energy_released_eV": {"HSE06": 3.44, "DD-r²SCAN": 4.41, "HISS": 4.09, "r²SCAN": 3.33}, "Marcus's_barrier_eV": {"HSE06": 1.07, "DD-r²SCAN": 1.89, "HISS": 1.47, "r²SCAN": 1.08}, "emitted_light_eV": {"HSE06": 2.21, "DD-r²SCAN": 3.08, "HISS": 2.73, "r²SCAN": 2.17}, "its_width_at_0_K_eV": {"HSE06": 0.76, "DD-r²SCAN": 0.8, "HISS": 0.81, "r²SCAN": 0.74}, "absorbed_light_that_frees_the_carrier_eV": {"HSE06": 4.6, "DD-r²SCAN": 5.65, "HISS": 5.35, "r²SCAN": 4.42}, "doubts_on_the_cross_section": "An attractive centre often captures much faster through its hydrogen-like states.", "direct_multiphonon_cross_section_at_300_K_cm²": {"HSE06": 2.2e-19, "DD-r²SCAN": 2.1e-23, "HISS": 3e-21, "r²SCAN": 2.2e-19}, "its_range_among_the_hybrids_in_decades": 4.0, "in_HSE06": {"coupling_eV_per_u½Å": 0.21, "coupling_taken_at": "Pb_Mg(0)", "Sommerfeld_factor_at_300_K": 9.9, "coefficient_at_300_K_cm³_per_s": 4.3e-12, "cross_section_cm²": {"150 K": 2.2e-19, "450 K": 5.8e-19}, "its_activation_energy_near_300_K_eV": 0.04}}, "hole_capture": {"reaction": "Pb_Mg(0) + h⁺ → Pb_Mg(+1)", "centre": "neutral", "energy_released_eV": {"HSE06": 3.1, "DD-r²SCAN": 4.21, "HISS": 3.72, "r²SCAN": 2.36}, "Marcus's_barrier_eV": {"HSE06": 0.76, "DD-r²SCAN": 1.66, "HISS": 1.11, "r²SCAN": 0.34}, "emitted_light_eV": {"HSE06": 1.94, "DD-r²SCAN": 2.97, "HISS": 2.46, "r²SCAN": 1.27}, "its_width_at_0_K_eV": {"HSE06": 0.7, "DD-r²SCAN": 0.73, "HISS": 0.73, "r²SCAN": 0.68}, "absorbed_light_that_frees_the_carrier_eV": {"HSE06": 4.33, "DD-r²SCAN": 5.55, "HISS": 5.09, "r²SCAN": 3.53}, "doubts_on_the_cross_section": "The coupling along the line is very weak, as it is where symmetry forbids it, so other vibrations, or a band just past the edge, may carry the capture.", "direct_multiphonon_cross_section_at_300_K_cm²": {"HSE06": 2.7e-24, "DD-r²SCAN": "under 1e-24", "HISS": "under 1e-24", "r²SCAN": 2.7e-21}, "in_HSE06": {"coupling_eV_per_u½Å": 0.0008, "coupling_taken_at": "Pb_Mg(+1)", "Sommerfeld_factor_at_300_K": 1.0, "coefficient_at_300_K_cm³_per_s": 2.1e-17, "cross_section_cm²": {"150 K": 2.1e-24, "450 K": 7e-24}, "its_activation_energy_near_300_K_eV": 0.04}}, "agreement_between_methods": {"the_level_lies": {"in the gap's lower half": "HSE06, DD-r²SCAN, HISS and r²SCAN"}, "the_lower_barrier_on_the_curves_is": {"neither, within 0.05 eV or both too high": "HSE06", "the electron's": "DD-r²SCAN and HISS", "the hole's": "r²SCAN"}, "the_electron's_capture_is": {"inverted": "HSE06, DD-r²SCAN, HISS and r²SCAN"}, "the_hole's_capture_is": {"inverted": "HSE06, DD-r²SCAN, HISS and r²SCAN"}, "range_of_λ_among_the_hybrids_as_percent_of_its_mean": 10}, "atoms_in_HSE06": {"orbital_that_takes_the_carrier": "By Löwdin's projections at x = 0.5 and one k-point, which can make like atoms differ, it has 36% on Pb1 (mostly s), 9% on O3 (mostly p), 9% on O2 (mostly p), 9% on O5 (mostly p), 9% on O4 (mostly p) and 9% on O1 (mostly p), and 1% on the half of the atoms that is furthest from the defect.", "bonds_and_near_distances_that_change_most_Å_from_+1_to_0": ["O5–Pb1 2.240 → 2.330", "O3–Pb1 2.239 → 2.329", "O6–Pb1 2.240 → 2.330", "O2–Pb1 2.239 → 2.329", "O1–Pb1 2.239 → 2.329", "O4–Pb1 2.239 → 2.329"], "columns": "atom | place at x = 0, in Å from the defect's middle | move to x = 1, in Å | moments at x = 0 and 1, in μB | Bader charges likewise", "nearest_atoms": ["Pb1 | 0.00 0.00 0.00 | 0.00 0.00 0.00 | 0.27 0.00 | 1.65 1.24", "O1 | 2.24 0.00 0.00 | 0.09 0.00 0.00 | 0.10 0.00 | -1.59 -1.65", "O2 | 0.00 0.00 -2.24 | 0.00 0.00 -0.09 | 0.10 0.00 | -1.59 -1.65", "O3 | 0.00 0.00 2.24 | 0.00 0.00 0.09 | 0.10 0.00 | -1.59 -1.65", "O4 | -2.24 0.00 0.00 | -0.09 0.00 0.00 | 0.10 0.00 | -1.59 -1.65", "O5 | 0.00 2.24 0.00 | 0.00 0.09 0.00 | 0.10 0.00 | -1.59 -1.65", "O6 | 0.00 -2.24 0.00 | 0.00 -0.09 0.00 | 0.10 0.00 | -1.59 -1.65"]}, "curves_in_HSE06": {"columns": "x | Q in u½Å | the cell's energy in eV above its own minimum, of Pb_Mg(+1) | of Pb_Mg(0). Brackets mark a point that the curve leaves out, as one charge's electrons are changing their state there or before it, and a dash one that wasn't obtained.", "points": ["-1.82 | -1.89 | 2.585 | (5.817)", "-1.34 | -1.39 | 1.402 | 4.236", "-0.88 | -0.92 | 0.605 | 2.828", "-0.43 | -0.45 | 0.143 | 1.655", "0.00 | 0.00 | 0.000 | 0.809", "0.25 | 0.26 | 0.047 | 0.455", "0.50 | 0.52 | 0.186 | 0.202", "0.75 | 0.78 | 0.415 | 0.051", "1.00 | 1.04 | 0.732 | 0.000", "1.42 | 1.48 | 1.451 | 0.139", "1.86 | 1.94 | 2.486 | 0.599", "2.32 | 2.42 | 3.815 | 1.400", "2.80 | 2.92 | 5.495 | 2.601"]}, "host_crystal": {"primitive_cell_Å": ["2.1019 -2.1019 0.0000", "-2.1019 0.0000 -2.1019", "2.1019 2.1019 0.0000"], "supercell_matrix": [[1, 4, 5], [-1, -2, 3], [3, -2, -1]], "nearest_image_Å": 12.6, "means_over_directions_in_r²SCAN": {"optical_permittivity": 3.01, "static_permittivity": 9.8, "mean_longitudinal_optical_phonon_meV": 89}, "masses_of_one_band_and_valley_in_HSE06": {"electron": {"density_of_states": 0.36, "harmonic_mean": 0.36}, "hole": {"density_of_states": 2.3, "harmonic_mean": 0.86}}}, "run_times": ["HSE06 relaxation and search for lower electronic states in our DFT code, 3 runs (160 atoms): 18 to 22 s each on one H100.", "HSE06 in our DFT code: both charges' relaxations, the points of both curves, and the searches for lower electronic states (160 atoms): 152 s on one H100.", "HSE06 relaxation of the perfect supercell, and band edges in the primitive cell, in our DFT code (160 atoms): 14 s on one H200.", "HSE06 electron–phonon couplings with the band edges in our DFT code (160 atoms): 110 s on one H100.", "DD-r²SCAN in our DFT code: both charges' relaxations, the points of both curves, and the searches for lower electronic states (160 atoms): 193 s on one H100.", "DD-r²SCAN relaxation of the perfect supercell, and band edges in the primitive cell, in our DFT code (160 atoms): 20 s on one H200.", "HISS in our DFT code: both charges' relaxations, the points of both curves, and the searches for lower electronic states (160 atoms): 356 s on one H100.", "HISS relaxation of the perfect supercell, and band edges in the primitive cell, in our DFT code (160 atoms): 35 s on one H200.", "r²SCAN in our DFT code: both charges' relaxations, the points of both curves, and the searches for lower electronic states (160 atoms): 607 s on 32 vCPUs (AMD EPYC 9755).", "r²SCAN relaxation of the perfect supercell, and band edges in the primitive cell, in our DFT code (160 atoms): 13 s on 32 vCPUs (AMD EPYC)."]}